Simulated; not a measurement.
{"formula": "AgAlO2", "space_group": "Pna2_1", "property": "point defect", "of": {"defect": "F on O's site", "site": ["O", "4a", 0.1217, 0.1735, 0.4355]}, "method": {"name": "HSE06 supercell at one k-point, with the atoms held where r²SCAN left them after a search in PBEsol, and corrected for its size", "program": "VASP 6.6.1, with our DFT code for the band gap and the permittivities, and pydefect 0.10.1 for the correction", "known_error": "Twenty donors' levels were 0.13 eV from measured ones on average, but the eight deeper than 0.1 eV were 0.3 off and the worst 1.2."}, "notes": ["Charges from +1 to −1 were calculated, in a supercell of 64 atoms whose images lie 10.3 Å apart. There, at one mean-value k-point, away from Γ, VASP relaxed nine defect structures with PBEsol, and then, with r²SCAN, the best at each charge that the defect held. A relaxation stops, often at its first step in the second functional, once it is predicted to gain under 4 meV more in the first or 8 meV in the second, and that gain is counted. One that runs out of steps may have up to 50 meV left. The size correction (after Kumagai and Oba) uses a static permittivity of 7.6 to 9.8 by axis. Of two sites it is on the one that is lowest at a charge of +1, by 0.05 eV in PBEsol. Its other charges were started only there, and on another site its levels may differ.", "Only the nearest neighbours are listed, so longer bonds may be left out.", "A shallow level's depth isn't the hybrid's own, since the model takes its mass and permittivity from the study in r²SCAN.", "The remaining notes are on the crystal's structure and ground state.", "A real form can lie above another if it is made at high pressure or temperature. DFT can also misrank two forms, as r²SCAN puts rutile above anatase, and hcp Co above bcc.", "r²SCAN puts Cu's and Ag's filled d levels too high, so such a compound's gap is typically 0.8 to 1.5 eV too narrow, and can close."], "caution": "Some of these results are doubtful; see the notes after them.", "values": {"host_band_gap_eV": 2.39, "stable_charges": [1, 0], "transition_levels": [{"charges": "+1/0", "above_valence_band_eV": 2.32, "below_conduction_band_eV": 0.07, "kind": "shallow donor"}]}, "structure": {"cell": {"a": 5.395, "b": 6.97, "c": 5.417}, "sites": [["Ag", "4a", 0.053, 0.135, 0], ["Al", "4a", 0.0643, 0.6245, -0.0002], ["O", "4a", 0.0313, 0.5682, 0.3145], ["O", "4a", 0.1217, 0.1735, 0.4355]], "relaxed_in": "r²SCAN", "starting_structure": "a measured one from the Crystallography Open Database"}, "ground_state": {"method": "r²SCAN", "program": "our DFT code", "energy_above_hull_meV_per_atom": 83, "magnetic_order": "none"}, "notes_on_the_results": {"notes": ["VASP then ran HSE06 on two of the defect's structures and on the perfect cell, with the atoms held. Those are the states that were stable in r²SCAN or might become so, and the hybrid hasn't tested any other charge. The valence-band top is the perfect cell's highest level, moved by r²SCAN's step from its k-point to the true top, and the gap of 2.4 eV is HSE06's by our DFT code.", "As the Fermi level rises through the gap, the defect's charge goes from +1 to 0. (+1/0) is shallow: no deeper state of its electron was found, and a hydrogen-like model with a calculated band mass of 0.39 free-electron masses binds it by roughly 0.069 eV. No negative state was found to be stable in the gap.", "Counting from the valence-band top, the study from r²SCAN's energies, in the same gap, has (+1/0) shallow, about 0.069 eV from the conduction-band bottom by a hydrogen-like model.", "At a charge of +1, it has 2 Al at 1.81 Å, where O had 2 Al at 1.76 Å and 1 Ag at 2.37 Å (of which 1 Ag is now 2.88 Å away).", "In HSE06 some of the charge is in a band at a charge of 0, so that state is left out.", "At a charge of −1 the extra electrons spread widely from each of the search's usual starting structures that settled in PBEsol, whose conduction band lies too low. So three distorted starting structures were relaxed again at a k-point where that band lies 1.06 eV higher. The lowest structure that kept those electrons localised was relaxed in r²SCAN at the usual k-point, but gave no such state there. A DX centre isn't ruled out.", "These further numbers aren't settled. A state at a charge of 0 isn't counted, since some of the charge is in a band. If it is counted, then by HSE06's own states, at +1 and 0, (+1/0) lies 0.15 eV inside the conduction band. The energy of so spread an electron depends on the cell. At its one k-point, the perfect crystal's lowest empty level lies 0.56 eV above the conduction-band bottom, and the electron gains up to 0.16 eV by exchange with itself.", "The remaining notes are on the crystal's structure and ground state.", "The crystal lies 83 meV per atom above another structure of this formula, a measured one (COD 1509232) in space group P6_3/mmc."]}, "run_times": {"this_property": ["Our DFT code, r²SCAN single point (16 atoms, 54 k-points): 9 s on 4 vCPUs (AMD EPYC).", "Our DFT code, HSE06 single point (16 atoms, 90 k-points): 58 s on 16 vCPUs (AMD EPYC).", "Our DFT code, r²SCAN single point with band energies (16 atoms, 108 k-points, bands at 4 k-points): 19 s on 4 vCPUs (AMD EPYC).", "Our DFT code, r²SCAN DFPT Γ-point phonons, permittivity and Born charges with their ground state (16 atoms, 96 k-points, further k-points of its own for the field's response): 84 s on 16 vCPUs (AMD EPYC).", "pydefect, finite-size charge corrections, 10 runs: 2 to 3 s each on 4 vCPUs (AMD EPYC), summing to 25 s.", "Its runs, timed or not, include those on the perfect crystal, and the semilocal search for the defect's structures."]}}